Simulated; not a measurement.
{"formula": "TlScSe2", "space_group": "P6_3/mmc", "property": "Bader charges", "method": {"name": "r²SCAN+rVV10, with Bader's analysis of the density", "program": "our DFT code", "known_error": "In our tests on over 100 crystals, our DFT code's and VASP's mean charges of an element differed by 0.01 e in the median, and by about 0.3 e at most, in perchlorates, where our DFT code's match a calculation with all the electrons."}, "notes": ["A Bader charge is not an oxidation state: in a salt it's usually smaller, and in an alloy it also counts how the atoms share the space.", "Our own script averages the atoms' charges, and gives any maximum of the density on a bond between two like atoms of a non-metal or metalloid to those atoms.", "The values leave out spin–orbit coupling.", "The remaining notes are on the crystal's structure and ground state.", "Without spin–orbit coupling, a narrow gap in r²SCAN+rVV10 of a compound of Sb, Te, Hg or Tl can be too wide as well as too narrow.", "With spin–orbit coupling a gap in r²SCAN+rVV10 is usually too narrow, so it needn't be nearer the real one than the gap without."], "structure": {"cell": {"a": 3.918, "c": 15.387}, "sites": [["Tl", "2c", "1/3", "2/3", 0.25], ["Sc", "2a", 0, 0, 0], ["Se", "4f", "1/3", "2/3", 0.598]], "relaxed_in": "r²SCAN+rVV10", "starting_structure": "a calculated one from the Alexandria database"}, "values": {"mean_charges_e": {"Tl": 0.57, "Sc": 1.8, "Se": -1.19}, "mean_basin_volumes_Å3": {"Tl": 28.8, "Sc": 10.8, "Se": 31.3}}, "ground_state": {"method": "r²SCAN+rVV10", "program": "our DFT code", "energy_above_hull_meV_per_atom": 0, "magnetic_order": "none"}, "run_times": {"this_property": ["Our DFT code, r²SCAN+rVV10 single point with Bader charges (8 atoms, 300 k-points): 24 s on 4 vCPUs (Intel Xeon)."]}}